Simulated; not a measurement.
{"formula": "CuGaO2", "space_group": "Pna2_1", "property": "relaxed structure and formation energy", "method": {"name": "r²SCAN", "program": "dft", "known_error": "On oxides and halides in our tests, it missed measured formation enthalpies by 0.07 eV per atom and volumes by 1% on average. Its competing phases and elements may have used one too. Put on one zero, their energies agreed within 0.13 meV per atom in nine of ten, but about one magnetic run in fifty ended in another state."}, "notes": ["DFT took every step of the relaxation. No distortion of lower symmetry was looked for, except any that an order of spins or orbitals brings, so the crystal may be unstable against one.", "The hull is built from a list of measured and predicted phases of these elements, in the same method. Most of those were relaxed by a learned potential and then loosely by DFT, which in a few left the potential's cell as it was.", "In our tests the cohesive energies of 22 transition metals missed by 0.4 eV per atom on average, and a compound carries its elements' errors in proportion.", "A label such as O1 counts that element's sites, in the structure's order.", "The formation energy is relative to fcc Cu, α-Ga and O₂ molecules.", "r²SCAN binds monovalent Cu in oxides too weakly against divalent Cu and the metal, by about 0.1 eV for each Cu atom in our test against measurement. So it makes Cu₂O unstable against CuO and Cu, though the real one is stable.", "r²SCAN puts Cu's and Ag's filled d levels too high, so such a compound's gap is typically 0.8 to 1.5 eV too narrow, and can close."], "caution": "Some of these results are doubtful; see the notes after them.", "values": {"formation_energy_eV_per_atom": -1.336, "energy_above_hull_meV_per_atom": 174, "cohesive_energy_eV_per_atom": 4.44, "band_gap_eV": 0.55, "gap_is_direct": false, "least_direct_gap_eV": 0.65, "density_g_per_cm3": 5.76, "volume_Å3_per_atom": 11.91, "magnetic_order": "none", "dimensions_of_bonding": 3, "is_polar": true, "nearest_neighbours_Å": {"Ga–O": 1.85, "Cu–O": 1.96}, "neighbours": {"Cu": "4 O (2 at 1.96, 1 at 2.33 and 1 at 2.43 Å, the nearest two 139° apart) [CuO₄, with angles of 92 to 139°]", "Ga": "4 O (1 at 1.85 and 3 at 1.86 Å) [GaO₄ tetrahedron]", "O1": "2 Ga at 1.85 and 1.86 Å and 2 Cu at 1.96 and 2.43 Å", "O2": "2 Ga at 1.86 Å and 2 Cu at 1.96 and 2.33 Å"}, "shortest_distances_of_other_pairs_Å": {"Cu–Ga": 2.88, "Cu–Cu": 3.07, "Ga–Ga": 3.21}, "lowest_mixture_of_other_formulas": [{"formula": "Ga2O3", "space_group": "C2/m", "share_of_atoms": 0.625, "formation_energy_eV_per_atom": -2.087, "structure_is_from": "the Materials Project"}, {"formula": "CuO", "space_group": "C2/c", "share_of_atoms": 0.25, "formation_energy_eV_per_atom": -0.771, "structure_is_from": "the Materials Project"}, {"formula": "Cu", "share_of_atoms": 0.125}], "energy_above_that_mixture_meV_per_atom": 161}, "measured": ["The measured optical gap is 1.47 eV, at an unstated temperature, by diffuse reflectance, on a powder, taken here to be of the form with space group Pna2_1 (quoted by Omata et al., Science and Technology of Advanced Materials, 2015).", "Measured: band gap 1.47 eV (powder, diffuse reflectance absorption edge).", "Measured on CuGaO2 (R-3m): density 6.034 g/cm³ (X-ray).", "Measured: volume 11.90 Å³/atom (293 K, diffraction)."], "structure": {"cell": {"a": 5.5, "b": 6.618, "c": 5.236}, "sites": [["Cu", "4a", 0.0133, 0.1201, 0], ["Ga", "4a", 0.0799, 0.6229, -0.0384], ["O", "4a", 0.0584, 0.6032, 0.6083], ["O", "4a", 0.1001, 0.1548, 0.5669]], "relaxed_in": "r²SCAN", "before_relaxation": {"source": "a calculated one from the Materials Project", "space_group": "Pna2_1", "cell": {"a": 5.513, "b": 6.66, "c": 5.37}, "sites": [["Cu", "4a", 0.0558, 0.1325, 0], ["Ga", "4a", 0.0797, 0.6237, 0.0017], ["O", "4a", 0.0577, 0.6032, 0.6524], ["O", "4a", 0.0926, 0.1438, 0.5995]]}}, "notes_on_the_results": {"notes": ["With a gap as narrow as this crystal's, r²SCAN can put the wrong valley lowest, as it does in Ge.", "Through its 4 O, Cu shares corners with 4 Cu (Cu–O–Cu 91 to 95°) and 8 Ga. Through its 4 O, Ga shares corners with 8 Cu and 4 Ga (Ga–O–Ga 120 to 121°).", "Started from a learned potential's guess instead, DFT relaxes the crystal into another form, which isn't clearly lower.", "The crystal lies 174 meV per atom above another structure of this formula, one from the Materials Project in space group R-3m. That structure has a formation energy of −1.509 eV per atom and 10.9 Å³ per atom, and is listed with 4 atoms in its primitive cell. On its own mesh of k-points, that structure's gap is 1.3 eV in r²SCAN. The Materials Project or the COD lists a sample in that space group.", "No lower state came from starting with parallel or opposed spins.", "The band gap is indirect, from the zone-boundary point k = (0.5, 0.5, 0.5) to Γ. The least direct gap lies at Γ. Here k is in the reciprocal axes of the conventional cell."]}, "run_times": {"relaxation_and_ground_state": ["r²SCAN single point, 11 runs (16 atoms): from 11 s (54 k-points, spin-polarised) to 61 s (256 k-points) on 4 vCPUs, summing to 4.8 min.", "r²SCAN single point (16 atoms, 256 k-points): 10 s on 16 vCPUs (AMD EPYC).", "r²SCAN relaxation, 3 runs (16 atoms): from 26 s (48 k-points, 7 steps) to 33 s (96 k-points, 6 steps) on 4 vCPUs, summing to 87 s.", "r²SCAN single point with band energies, 2 runs (16 atoms, 120 k-points): 16 s (bands at 15 k-points) and 51 s (bands at 143 k-points) on 4 vCPUs.", "Together these used 32 vCPU-minutes."]}}